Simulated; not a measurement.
{"formula": "SrCaFe2As2F2", "space_group": "P4mm", "property": "magnetic ordering temperature, exchange couplings and magnons", "method": {"name": "r²SCAN linear response, with a classical Monte Carlo", "program": "The DFT code and UppASD 6.0.2", "known_error": "On insulators it came within a fifth of the measured ordering temperature for 10 of 16 in our first test, but within a quarter for only 3 of 11 in a second, where it gave 0.5 to 5 times the measured one."}, "notes": ["These values belong to the calculated collinear order, which may well not be the real one, and another order would have others.", "The spins are turned slightly, with all the electrons free to relax, and the energy is mapped on E = −Σ J e·e over pairs of unit vectors, so a positive J favours parallel spins.", "The response is on a k-mesh of 144 points, with 172 empty bands and a smearing of 0.05 eV.", "The Curie–Weiss temperature is much rougher than an ordering temperature, and can have the wrong sign where couplings compete.", "With the same couplings, quantum spins S would have mean-field and Curie–Weiss temperatures (S + 1)/S times as large as these classical ones.", "For Cr, Mn, Fe and Ni, r²SCAN's couplings are about 1.1 to 1.7 times too strong (judging by Alaei et al., arXiv:2504.15764). Classical spins order too low, which partly hides that in the temperature.", "The remaining notes are on the crystal's structure and ground state.", "In square sheets of Fe in tetrahedra, r²SCAN gives moments that are too large, and often a gap. Real crystals with such sheets are mostly metals, with smaller moments or, as in FeSe and LiFeAs, no magnetic order.", "r²SCAN can choose the wrong magnetic order, or give one to a crystal that really has none."], "caution": "Some of these results are doubtful; see the notes after them.", "structure": {"cell": {"a": 3.978, "c": 8.791}, "sites": [["Sr", "1a", 0, 0, 0], ["Ca", "1b", 0.5, 0.5, 0.3082], ["Fe", "2c", 0.5, 0, 0.6487], ["As", "1a", 0, 0, 0.488], ["As", "1b", 0.5, 0.5, 0.811], ["F", "2c", 0.5, 0, 0.1664]], "relaxed_in": "r²SCAN", "starting_structure": "a calculated one from the Open Quantum Materials Database"}, "values": {"neel_temperature_K": null}, "ground_state": {"method": "r²SCAN", "program": "dft", "energy_above_hull_meV_per_atom": 4, "magnetic_order": "antiferromagnetic"}, "notes_on_the_results": {"notes": ["None of the figures below is given as a value, since r²SCAN gives its sheets of Fe a gap and moments that are probably false, and with those it orders FeTe at ten times its measured temperature.", "In this calculation it is an insulator. That is judged on a k-mesh, between whose points so narrow a gap may close. Its spins are Fe 3.12 μB, with what they induce around them.", "The chief couplings in meV, each with the first atom's number of such neighbours and how their spins lie: Fe–Fe −98.3 (2 at 2.81 Å, opposed), +35.4 (2 at 2.81 Å, parallel), −29.2 (4 at 3.98 Å, opposed), −4.1 (4 at 6.29 Å, opposed), +2.6 (4 at 6.29 Å, parallel).", "All of one atom's couplings add up to: Fe +413 meV. In such a sum each counts as positive where it favours this order. The model fades them out between 7 and 14 Å, and each sum is of the faded ones, though the chief couplings are given whole. Pairs that the crystal's symmetry relates have different couplings in this order, which no Heisenberg model on a rigid lattice would give. One cause may be that the order strains the cell, so that the pairs' lengths differ from those listed by up to 0.06 Å. The couplings are therefore averaged for all but the magnons, and then add up to: Fe +117 meV. In the model, parallel spins lie 184 meV per spin above this order, with the structure held.", "In the model this order is stable against every small turn, so no spiral, canting or other order lies lower.", "In a classical Monte Carlo (UppASD) it orders at 188 K, against 451 K in mean field. In one direction its order has next to no stiffness, since its layers or chains are hardly coupled or since couplings cancel, and a lone layer or chain of such spins never quite orders. So the Monte Carlo's figure is only an estimate: the temperature at which the order spreads across the finite sample that was simulated, or across one of its layers. Whether and where the real crystal orders would depend on its anisotropy and on quantum fluctuations, which are left out. Couplings that oppose this order cancel 38% of those that favour it. The Monte Carlo's figure is sensitive to errors in that share. The Curie–Weiss temperature is −970 K.", "Magnons, by UppASD's linear spin-wave theory without anisotropy: their band is 314 meV wide, and long waves travel at 100 km/s in the fastest direction and 3.5 in the slowest.", "The remaining notes are on the crystal's structure and ground state.", "In its magnetic order, a distortion strains the crystal by up to 1.5%, which is averaged out in the structure that is given."]}, "run_times": {"this_property": ["r²SCAN single point (16 atoms, 64 k-points, spin-polarised, light settings): 14 s on 4 vCPUs (AMD EPYC).", "r²SCAN single point with exchange couplings (16 atoms, 144 k-points, spin-polarised): 11 min on 16 vCPUs (AMD EPYC).", "UppASD, classical Heisenberg Monte Carlo temperature scan with the model's ground state and spin waves (4 spins and 320 couplings per cell, supercells of some thousands of spins): 37 s on 16 vCPUs (AMD EPYC).", "Together these used 3.0 vCPU-hours."]}}